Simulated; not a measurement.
{"formula": "Zn2PN3", "space_group": "Cmc2_1", "property": "the gap and the moments in a hybrid functional", "method": {"name": "a hybrid functional, starting from the crystal as relaxed in r²SCAN", "program": "dft", "settings": {"hybrid": "PBE0"}, "run_in": "PBE0", "as_run": ["The DFT code calculated the crystal as relaxed in r²SCAN, with no atom moved, in PBE0, which has 25% exact exchange at every range, with the rest of exchange and correlation from PBE."], "in_general": "Bands and any moments are made self-consistent in the hybrid from the ground state's magnetic order, with atoms held and without spin–orbit coupling. The less a crystal screens, the more exact exchange it needs. In our tests against 125 nonmagnetic solids' measured gaps, HSE06 was mostly nearer where PBE0 gave under 5 eV, which averaged 0.5 too wide. PBE0 was nearer above. Beyond 6.5 eV both fell short. The DFT code gives the levels and the moments, and our own scripts find the band edges among them."}, "notes": ["The DFT code calculated the crystal as relaxed in r²SCAN, with no atom moved, in PBE0, which has 25% exact exchange at every range, with the rest of exchange and correlation from PBE."], "structure": {"cell": {"a": 9.329, "b": 5.448, "c": 4.931}, "sites": [["Zn", "8b", 0.165, 0.1593, 0], ["P", "4a", 0, 0.3401, 0.4871], ["N", "4a", 0, 0.3811, 0.8335], ["N", "8b", 0.1445, 0.1958, 0.4043]], "relaxed_in": "r²SCAN", "starting_structure": "a calculated one from the Materials Project"}, "values": {"band_gap_by_PBE0_in_eV": 4.9}, "notes_on_the_results": {"notes": ["Band gap (PBE0): 4.90 eV, indirect, from a point near k = (0, 0.67, 0) to Γ. The least direct gap is 5.70 eV, at Γ. r²SCAN's own gap is 3.12 eV, and its least direct gap is 3.85 eV. Here k is in the reciprocal axes of the conventional cell."]}, "run_times": {"this_calculation": ["PBE0 single point (12 atoms, 48 k-points): 8 s on 16 vCPUs (AMD EPYC)."]}}